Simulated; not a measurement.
{"formula": "Sc3MgN", "space_group": "P2_1/m", "property": "magnetic ground state among collinear orders", "method": {"name": "r²SCAN", "program": "dft", "known_error": "On metals with no moment on V to Ni or in an f shell in our tests, it told rightly whether a magnet has a net moment or is an antiferromagnet in 4 of 7, gave moments to 7 of 18 that have no magnetic order, and made weak magnets' moments several times too large. Its competing phases and elements may have used any of our builds. Put on one zero, their energies agreed within 0.13 meV per atom in nine of ten, but about one magnetic run in fifty ended in another state."}, "notes": ["The moments are spins alone, and a site's is that within a sphere whose radius is about 0.4 of its atom's shortest bond.", "A label such as Sc1 counts that element's sites, in the structure's order.", "r²SCAN can give a metal moments that are too large, or that the real one lacks, and can choose the wrong order."], "caution": "Some of these results are doubtful; see the notes after them.", "structure": {"cell": {"a": 5.589, "b": 3.233, "c": 10.712, "beta": 98.4}, "sites": [["Sc", "2e", 0.0354, 0.25, 0.3786], ["Sc", "2e", 0.62, 0.25, 0.1154], ["Sc", "2e", 0.8883, 0.25, 0.8854], ["Mg", "2e", 0.4621, 0.25, 0.6247], ["N", "2e", 0.254, 0.25, 0.001]], "relaxed_in": "r²SCAN", "starting_structure": "a calculated one from the Alexandria database"}, "values": {"magnetic_order": "antiferromagnetic", "kind_of_order_is_decided_in_this_method": true, "net_moment_μB_per_formula_unit": 0.0, "site_moments_μB": {"Sc1": [0.51, -0.51], "Sc2": [0.06, -0.06], "Sc3": [0.09, -0.09]}, "list_of_orders": [{"order": "the ground state's order (spins opposed in none of the Sc1–Sc1 pairs at 5.59 Å and all at 8.26 Å)", "energy_meV_per_magnetic_atom": -9.5}, {"order": "parallel spins", "energy_meV_per_magnetic_atom": 0}, {"order": "spins opposed in all of the Sc1–Sc1 pairs at 5.59 Å and all at 8.26 Å", "energy_meV_per_magnetic_atom": 4.1}, {"order": "spins opposed in all of the Sc1–Sc1 pairs at 5.59 Å and none at 8.26 Å (0.4 μB on Sc)", "energy_meV_per_magnetic_atom": 18.2}]}, "ground_state": {"method": "r²SCAN", "program": "dft", "energy_above_hull_meV_per_atom": 73}, "notes_on_the_results": {"notes": ["By their coarse meshes of k-points, the list's energies can be several meV off.", "The crystal lies 73 meV per atom above another structure of this formula, one from Alexandria in space group Pm-3m.", "Spins are parallel out to 7.30 Å, and opposed in all of the Sc1–Sc1 pairs at 8.22 Å and in none at 8.40 Å. The spins form (001) layers 2.6 to 8.0 Å apart, two up and two down.", "This is the lowest state found from 11 collinear starts. The list's distances and energies, per magnetic atom, are from rougher runs with fewer k-points, on the structure relaxed from parallel spins. With the two compared states relaxed and with the full k-points, this state lies 11.5 meV per magnetic atom below parallel spins. The list leaves out the state without moments, which lies at +28. The atoms that count as magnetic here are 1/3 of the Sc."]}}